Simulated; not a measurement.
{"reaction": "SiMe3(NCO) → SiMe3 + NCO", "what": "Loss of NCO from (isocyanato)trimethylsilane as a radical, in the gas", "ligands": {"Me": "methyl", "NCO": "isocyanato"}, "about": "Each species is calculated as one uncharged molecule in vacuum, in its lowest form found, whatever its form in a real solid, liquid or vapour. Molecules are chosen to fill series, and some have never been made.", "series": ["Loss of NCO from MMe3(NCO) as a radical, in the gas", "Loss of X from SiMe3X as a radical, in the gas", "Loss of NCO from Si(NCO)Z3 as a radical, in the gas"], "method": {"program": "The DFT code, in Gaussian basis sets, with all electrons and scalar relativity (X2C).", "structures": "Shapes, conformers and spins were searched with the learned potential OrbMol-v2. The lowest few of each spin were then relaxed in PBE0-D3(BJ), which also gave the harmonic vibrations. That used x2c-TZVPPall on C and H, and the energies' basis on other atoms.", "energies": "Single points on those structures, each with a search for lower electronic states, in x2c-TZVPPall (quadruple zeta from K on) with added diffuse functions, and with no counterpoise correction. Open shells are unrestricted, and so is a singlet where that lowers it. Each species has the spin that is lowest in ωB97M-V, which is the main method. ωB97M(2) is a double hybrid.", "CCSD(T)": "On restricted Hartree–Fock orbitals, in x2c-TZVPPall, plus MP2's change on going to x2c-QZVPPall with added diffuse functions. Hf to Hg instead have cc-pwCVTZ-PP and cc-pwCVQZ-PP, with core potentials. The valence is correlated, with any shells just under it, and the rest is frozen. It isn't extrapolated to a complete basis.", "thermal_terms": "An ideal gas at 1 bar, of rigid rotors with PBE0-D3(BJ)'s unscaled harmonic vibrations. The entropy of modes under about 100 cm⁻¹ is damped by Grimme's formula. Only one conformer counts, so entropies and free energies of floppy molecules are rough. All the methods share these terms, and the spin–orbit shift.", "charges_and_bond_orders": "Intrinsic charges and spin populations come from the DFT code's own form of intrinsic atomic orbitals, and bond orders are Wiberg–Mayer indices in similar orbitals.", "spin_orbit_coupling": "Only degenerate radicals' first-order lowering is counted, from their PBE0 orbitals, or for a free atom from the DFT code's built-in PBE atom."}, "check_against_measurements": "This reaction counts as unchecked, as the check had too few cases like it. On 36 measured main-group bond enthalpies (nearly all to H, halogens or alkyls, and none of them to Ga or In), ωB97M-V is off by a mean of 10 kJ/mol (3.1%), and passes the marks that were set beforehand.", "check_of_the_search": "Of 139 random reactions that were searched again, with 2.5 times the effort and other random starts, 0 of 263 species and 2 of 32 saddles came out over 4 kJ/mol lower. The largest fall in a barrier was 41 kJ/mol (13%). The reaction enthalpies moved by a mean of 0.1 kJ/mol (0.04%). That leaves out 1 whose repeat hadn't ended.", "products_less_reactants": {"enthalpy_at_298_K_kJ_per_mol": {"ωB97M-V": 525.6, "PBE0-D3(BJ)": 507.8, "r²SCAN-D4": 498.7, "ωB97M(2)": 527.0, "CCSD(T)": 518.4}, "agreement": "The 5 values agree on its sign. They span 28 kJ/mol, or 5% of ωB97M-V's.", "its_parts_kJ_per_mol": {"ωB97M-V electronic energy": 537.5, "spin–orbit shift": -0.5, "PBE0-D3(BJ) zero-point energy": -13.2, "heating to 298 K": 1.8}, "PBE0-D3(BJ)_entropy_at_298_K_J_per_mol_K": 159, "ωB97M-V_Gibbs_energy_at_1_bar_kJ_per_mol": {"298 K": 478, "500 K": 444, "700 K": 410}, "D3(BJ)_dispersion's_part_of_PBE0's_value_kJ_per_mol": 7.9}, "the_broken_bond_in_PBE0-D3(BJ)": {"ligand": "NCO", "distances_Å": {"Si–N": 1.729}, "bond_order": 0.77, "relaxed_force_constant_N_per_m": 343, "ligand's_intrinsic_charge_e": -0.47, "ligand's_Bader_charge_e": -0.86, "electronic_energy_to_part_the_unrelaxed_fragments_kJ_per_mol": 523, "their_relaxation_afterwards_kJ_per_mol": {"the rest": -1, "the ligand": -4}}, "ceilings_on_the_rate": {"method": "A rough ceiling, as no path was searched: the equilibrium constant, times the rate at which the two products would rejoin if every collision of hard spheres 5 Å across did so, and at most kT/h. A barrier to rejoining, a change of spin or the need to line up makes the real rate lower, perhaps by powers of ten. It's the forward rate alone, in the high-pressure limit, so a small molecule at a reactor's pressure can be far slower, and a surface far faster. The rates aren't checked against measurements, and an error of 10 kJ/mol changes one 8-fold at 300 °C. The methods share their entropies, whose error can be tenfold too, and isn't in the spread.", "200 °C": {"log10_of_the_rate_per_s": {"ωB97M-V": -39.7, "PBE0-D3(BJ)": -37.7, "r²SCAN-D4": -36.7, "ωB97M(2)": -39.8, "CCSD(T)": -38.9}, "spread_across_methods_in_powers_of_ten": 3.1, "in_ωB97M-V": {"set_by": "the products' parting", "ΔH_kJ_per_mol": 525, "log10_of_the_prefactor_of_exp(−ΔH/RT)_per_s": 18.3}}, "300 °C": {"log10_of_the_rate_per_s": {"ωB97M-V": -29.5, "PBE0-D3(BJ)": -27.9, "r²SCAN-D4": -27.1, "ωB97M(2)": -29.6, "CCSD(T)": -28.9}, "spread_across_methods_in_powers_of_ten": 2.6, "in_ωB97M-V": {"set_by": "the products' parting", "ΔH_kJ_per_mol": 524, "log10_of_the_prefactor_of_exp(−ΔH/RT)_per_s": 18.2}}, "400 °C": {"log10_of_the_rate_per_s": {"ωB97M-V": -22.4, "PBE0-D3(BJ)": -21.0, "r²SCAN-D4": -20.3, "ωB97M(2)": -22.5, "CCSD(T)": -21.8}, "spread_across_methods_in_powers_of_ten": 2.2, "in_ωB97M-V": {"set_by": "the products' parting", "ΔH_kJ_per_mol": 523, "log10_of_the_prefactor_of_exp(−ΔH/RT)_per_s": 18.2}}}, "species": [{"species": "SiMe3(NCO)", "name": "(isocyanato)trimethylsilane", "formula": "C4H9NOSi", "spin": "singlet", "starts_relaxed": {"by the learned potential": 24, "by DFT, until clearly higher": 1}, "in_PBE0-D3(BJ)": {"bonds_to_the_centre": [{"ligand": "Me", "count": 3, "distances_Å": {"Si–C": 1.863}, "bond_order": 0.89, "relaxed_force_constant_N_per_m": 293, "ligand's_intrinsic_charge_e": -0.29}, {"ligand": "NCO", "count": 1, "distances_Å": {"Si–N": 1.729}, "bond_order": 0.77, "relaxed_force_constant_N_per_m": 343, "ligand's_intrinsic_charge_e": -0.47}], "angles_degrees": {"C–Si–C": [111], "C–Si–N": [107, 108]}, "centre's_charge_e": {"intrinsic": 1.33, "Bader": 2.95}, "dipole_moment_D": 3.16, "highest_filled_level_eV": -8.15, "orbital_gap_eV": 7.77, "zero_point_energy_kJ_per_mol": 327.4, "entropy_at_298_K_J_per_mol_K": 409, "strongest_harmonic_infrared_bands_[cm⁻¹,km/mol]": [[656, 48], [773, 52], [867, 425], [1279, 106], [2415, 1736]], "atoms_Å": "Si 0.000 0.000 0.000; C 0.592 -0.150 1.760; H 0.049 -0.941 2.282; H 1.656 -0.391 1.795; H 0.437 0.783 2.306; C 0.319 -1.565 -0.956; H -0.235 -2.401 -0.523; H 1.380 -1.820 -0.945; H 0.008 -1.456 -1.997; C -1.798 0.481 -0.071; H -2.421 -0.289 0.390; H -2.128 0.610 -1.103; H -1.974 1.419 0.461; O 2.039 3.228 -1.397; C 1.476 2.257 -1.070; N 0.912 1.257 -0.760"}}, {"species": "SiMe3", "name": "trimethylsilicon", "formula": "C3H9Si", "spin": "doublet", "⟨S²⟩_in_ωB97M-V": 0.751, "starts_relaxed": {"by the learned potential": 16, "by DFT, until clearly higher": 1}, "in_PBE0-D3(BJ)": {"bonds_to_the_centre": [{"ligand": "Me", "count": 3, "distances_Å": {"Si–C": 1.879}, "bond_order": 0.93, "relaxed_force_constant_N_per_m": 273, "ligand's_intrinsic_charge_e": -0.28}], "angles_degrees": {"C–Si–C": [110]}, "centre's_charge_e": {"intrinsic": 0.85, "Bader": 2.1}, "centre's_intrinsic_spin_population": 0.89, "dipole_moment_D": 0.73, "highest_filled_level_eV": -5.2, "orbital_gap_eV": 3.71, "zero_point_energy_kJ_per_mol": 287.4, "entropy_at_298_K_J_per_mol_K": 337, "strongest_harmonic_infrared_bands_[cm⁻¹,km/mol]": [[725, 30], [860, 192], [1261, 46], [3029, 30], [3112, 22]], "atoms_Å": "Si 0.000 0.000 0.000; C 0.054 0.152 1.872; H -0.564 -0.611 2.349; H 1.072 0.048 2.250; H -0.323 1.133 2.182; C 1.090 1.308 -0.794; H 0.731 2.309 -0.529; H 1.080 1.225 -1.882; H 2.124 1.222 -0.457; C -1.767 0.159 -0.618; H -2.412 -0.603 -0.177; H -2.173 1.140 -0.350; H -1.819 0.059 -1.704"}}, {"species": "NCO", "name": "the neutral radical of the isocyanato ligand", "formula": "CNO", "smiles": "[N]=C=O", "spin": "doublet", "⟨S²⟩_in_ωB97M-V": 0.764}], "run_times": ["search over shapes, conformers and spins, with the learned potential OrbMol-v2, 3 runs (3 to 16 atoms): 10 to 44 s each on 4 vCPUs (AMD EPYC).", "PBE0-D3(BJ) relaxations and vibrations, in the DFT code (16 atoms): 106 s on 8 vCPUs (AMD EPYC).", "single points in four functionals, with PBE0's charges and bond orders, in the DFT code (16 atoms): 78 s on 8 vCPUs (AMD EPYC).", "PBE0-D3(BJ) relaxations and vibrations, in the DFT code, 2 runs (3 to 13 atoms): 30 to 67 s each on 4 vCPUs (AMD EPYC, Intel Xeon).", "single points in four functionals, with PBE0's charges and bond orders, in the DFT code, 2 runs (3 to 13 atoms): 20 to 47 s each on 4 vCPUs (AMD EPYC).", "CCSD(T) in a triple-zeta basis, and MP2 in a quadruple-zeta one, in the DFT code, 2 runs (13 to 16 atoms): 43 to 84 s each on 16 vCPUs (AMD EPYC).", "CCSD(T) in a triple-zeta basis, and MP2 in a quadruple-zeta one, in the DFT code (3 atoms): 20 s on 4 vCPUs (AMD EPYC).", "PBE0-D3(BJ) single points of the two unrelaxed fragments, in the DFT code (13 atoms): 11 s on 4 vCPUs (AMD EPYC)."]}